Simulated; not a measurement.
{"formula": "C2H6N4O4PRb", "space_group": "Fdd2", "property": "phonon spectrum", "method": {"name": "harmonic phonons by finite displacements in r²SCAN+rVV10", "program": "The DFT code for the forces and phonopy 4.13 for the dynamical matrices, with our own scripts for the force constants, their interpolation and the sums", "known_error": "In our tests of r²SCAN on insulators without moments, the highest optical frequency at Γ, without any longitudinal shift, was typically 1.3% from the measured one (91 crystals) and the entropy at 298 K 1.2% (62), with nine in ten within about 6 and 4%, but one soft polar mode was 30% too low. Those tests had phonopy's usual interpolation, and not this one, which hasn't been tested against measurement. It's least sure for the softest sound waves, which it can make too stiff or too soft, and so for the displacements, above all in layers, chains or molecules."}, "notes": ["The force constants are from frozen waves at 5 distinct wavevectors, on a superlattice that is at least 15 Å across.", "The LO–TO splitting is from Born charges and ε∞ found by perturbation theory with r²SCAN.", "The optical frequencies at Γ are without the shift of the longitudinal modes.", "The sums over the modes are given whether or not the crystal survives to each temperature, and leave out anharmonicity and thermal expansion.", "An instability between the calculated wavevectors could be missed, as could a weak one to a uniform strain.", "The Debye temperature is that of a Debye spectrum with the same mean frequency, and can lie far from the usual one, which rests on the sound waves.", "Wavevectors q are in the reciprocal axes of the conventional cell.", "The remaining notes are on the crystal's structure and ground state.", "The gap in r²SCAN+rVV10 is typically 20 to 30% too narrow, by our tests."], "values": {"has_imaginary_modes": false, "highest_frequency_cm-1": 3565, "optical_frequencies_at_gamma_cm-1": [67, 68, 82, 82, 84, 97, 101, 104, 113, 115, 121, 134, 140, 144, 145, 147, 154, 154, 158, 170, 177, 185, 195, 230, 236, 236, 248, 317, 329, 346, 348, 385, 397, 398, 402, 415, 416, 538, 544, 552, 558, 590, 603, 606, 612, 615, 626, 649, 653, 692, 749, 750, 750, 765, 767, 768, 784, 786, 826, 831, 844, 845, 851, 875, 883, 1055, 1056, 1057, 1062, 1072, 1079, 1119, 1122, 1137, 1143, 1234, 1240, 1415, 1421, 1442, 1447, 1453, 1458, 1492, 1517, 1566, 1570, 1604, 1607, 1654, 1657, 1691, 1701, 3299, 3300, 3302, 3327, 3356, 3359, 3380, 3385, 3556, 3558, 3559, 3563], "highest_longitudinal_frequency_at_gamma_cm-1": 3565, "frequencies_at_zone_boundary_cm-1": {"q = (1/2, 1/2, 1/2)": [48, 52, 61, 63, 70, 74, 76, 88, 95, 101, 104, 107, 109, 117, 121, 131, 135, 139, 152, 158, 162, 168, 169, 185, 192, 193, 231, 232, 242, 251, 318, 324, 344, 349, 392, 396, 403, 406, 410, 416, 537, 544, 559, 568, 594, 601, 606, 613, 629, 635, 644, 658, 710, 738, 744, 753, 755, 770, 776, 781, 805, 826, 833, 837, 843, 851, 879, 883, 1054, 1060, 1062, 1065, 1073, 1078, 1121, 1128, 1132, 1138, 1239, 1242, 1417, 1423, 1440, 1447, 1458, 1485, 1487, 1510, 1564, 1585, 1586, 1615, 1656, 1681, 1685, 1710, 3300, 3302, 3312, 3322, 3357, 3358, 3384, 3392, 3556, 3559, 3562, 3563], "q = (0, 1, 0)": [50, 50, 65, 65, 69, 69, 73, 73, 93, 93, 111, 111, 118, 118, 132, 132, 138, 138, 144, 144, 161, 161, 173, 173, 195, 195, 229, 229, 255, 255, 318, 318, 349, 349, 397, 397, 404, 404, 411, 411, 539, 539, 565, 565, 596, 596, 611, 611, 619, 619, 660, 660, 706, 706, 754, 754, 764, 764, 783, 783, 813, 813, 840, 840, 844, 844, 880, 880, 1056, 1056, 1065, 1065, 1074, 1074, 1128, 1128, 1130, 1130, 1244, 1244, 1423, 1423, 1439, 1439, 1472, 1472, 1509, 1509, 1566, 1566, 1601, 1601, 1678, 1678, 1694, 1694, 3301, 3301, 3317, 3317, 3358, 3358, 3396, 3396, 3556, 3556, 3563, 3563], "q = (0, 0, 1)": [52, 52, 58, 58, 68, 68, 72, 72, 98, 98, 103, 103, 108, 108, 137, 137, 144, 144, 155, 155, 168, 168, 183, 183, 193, 193, 229, 229, 244, 244, 323, 323, 344, 344, 394, 394, 399, 399, 416, 416, 544, 544, 562, 562, 600, 600, 600, 600, 626, 626, 662, 662, 730, 730, 744, 744, 763, 763, 776, 776, 827, 827, 834, 834, 842, 842, 878, 878, 1056, 1056, 1065, 1065, 1084, 1084, 1120, 1120, 1139, 1139, 1236, 1236, 1418, 1418, 1442, 1442, 1462, 1462, 1507, 1507, 1582, 1582, 1591, 1591, 1683, 1683, 1683, 1683, 3300, 3300, 3318, 3318, 3358, 3358, 3383, 3383, 3556, 3556, 3564, 3564], "q = (1, 0, 0)": [60, 60, 65, 65, 74, 74, 85, 85, 96, 96, 106, 106, 114, 114, 126, 126, 138, 138, 152, 152, 162, 162, 179, 179, 191, 191, 234, 234, 242, 242, 320, 320, 347, 347, 401, 401, 404, 404, 409, 409, 540, 540, 572, 572, 592, 592, 613, 613, 619, 619, 667, 667, 716, 716, 753, 753, 768, 768, 778, 778, 804, 804, 839, 839, 849, 849, 884, 884, 1058, 1058, 1065, 1065, 1071, 1071, 1129, 1129, 1133, 1133, 1239, 1239, 1422, 1422, 1443, 1443, 1482, 1482, 1488, 1488, 1564, 1564, 1615, 1615, 1655, 1655, 1708, 1708, 3300, 3300, 3317, 3317, 3357, 3357, 3389, 3389, 3558, 3558, 3563, 3563]}, "dispersion_cm-1": {"(ζ, 0, 0)": {"ζ = 0": [0, 0, 0, 67, 69, 82, 82, 86, 97, 104, 106, 113, 115, 121, 135, 140, 144, "…", 3391, 3558, 3559, 3563, 3563], "ζ = 1/2*": [37, 45, 64, 65, 70, 77, 83, 90, 95, 95, 105, 107, 111, 120, 130, "…", 3384, 3391, 3558, 3558, 3562, 3563], "ζ = 1": [60, 60, 65, 65, 74, 74, 85, 85, 96, 96, 106, 106, 114, 114, 126, 126, 138, 138, 152, 152, 162, 162, 179, 179, 191, 191, 234, 234, 242, 242, "…", 3317, 3317, 3357, 3357, 3389, 3389, 3558, 3558, 3563, 3563]}, "(0, ζ, 0)": {"ζ = 0": [0, 0, 0, 69, 71, 82, 83, 84, 97, 101, 104, 113, 118, 121, 134, 140, 144, "…", 3404, 3556, 3559, 3560, 3563], "ζ = 1/2*": [29, 37, 58, 71, 75, 77, 80, 83, 90, 101, 105, 107, 113, 113, 128, "…", 3401, 3556, 3557, 3562, 3562], "ζ = 1": [50, 50, 65, 65, 69, 69, 73, 73, 93, 93, 111, 111, 118, 118, 132, 132, 138, 138, 144, 144, 161, 161, 173, 173, 195, 195, 229, 229, 255, 255, "…", 3317, 3317, 3358, 3358, 3396, 3396, 3556, 3556, 3563, 3563]}, "(0, 0, ζ)": {"ζ = 0": [0, 0, 0, 67, 69, 82, 82, 84, 101, 104, 106, 113, 115, 121, 134, 140, 144, "…", 3385, 3556, 3558, 3563, 3565], "ζ = 1/2*": [32, 33, 59, 62, 63, 71, 76, 86, 95, 98, 101, 109, 115, 118, 132, "…", 3385, 3556, 3558, 3563, 3564], "ζ = 1": [52, 52, 58, 58, 68, 68, 72, 72, 98, 98, 103, 103, 108, 108, 137, 137, 144, 144, 155, 155, 168, 168, 183, 183, 193, 193, 229, 229, 244, 244, "…", 3318, 3318, 3358, 3358, 3383, 3383, 3556, 3556, 3564, 3564]}}, "density_of_states": {"bin_width_cm-1": 200, "percent_of_modes": [24, 10, 8, 14, 7, 9, 2, 10, 5, 0, 0, 0, 0, 0, 0, 0, 7, 4]}, "mean_frequency_cm-1": 989, "mean_frequency_by_element_cm-1": {"Rb": 80, "C": 998, "P": 612, "O": 490, "N": 688, "H": 1735}, "debye_temperature_of_the_mean_frequency_K": 1898, "widest_gap_cm-1": 1566, "branch_groups": [{"branches": 26, "range_cm-1": [0, 196], "kinetic_energy_percent": {"O": 31, "N": 30, "Rb": 23}}, {"branches": 4, "range_cm-1": [228, 260], "kinetic_energy_percent": {"O": 52, "N": 34}}, {"branches": 2, "range_cm-1": [317, 329], "kinetic_energy_percent": {"O": 62, "N": 26}}, {"branches": 2, "range_cm-1": [344, 349], "kinetic_energy_percent": {"N": 62, "O": 29}}, {"branches": 6, "range_cm-1": [385, 426], "kinetic_energy_percent": {"O": 59, "N": 19}}, {"branches": 4, "range_cm-1": [537, 580], "kinetic_energy_percent": {"O": 41, "P": 37, "N": 11}}, {"branches": 8, "range_cm-1": [589, 673], "kinetic_energy_percent": {"H": 55, "N": 19, "O": 14}}, {"branches": 14, "range_cm-1": [692, 856], "kinetic_energy_percent": {"H": 55, "C": 22, "N": 16}}, {"branches": 2, "range_cm-1": [875, 888], "kinetic_energy_percent": {"N": 60, "P": 18, "H": 14}}, {"branches": 6, "range_cm-1": [1054, 1093], "kinetic_energy_percent": {"N": 44, "O": 31, "H": 15}}, {"branches": 4, "range_cm-1": [1119, 1143], "kinetic_energy_percent": {"H": 58, "N": 21, "O": 17}}, {"branches": 2, "range_cm-1": [1234, 1251], "kinetic_energy_percent": {"O": 51, "P": 42}}, {"branches": 2, "range_cm-1": [1415, 1423], "kinetic_energy_percent": {"H": 59, "N": 18, "C": 12, "O": 11}}, {"branches": 6, "range_cm-1": [1439, 1517], "kinetic_energy_percent": {"C": 44, "H": 34, "N": 16}}, {"branches": 4, "range_cm-1": [1560, 1623], "kinetic_energy_percent": {"H": 63, "C": 21}}, {"branches": 4, "range_cm-1": [1654, 1733], "kinetic_energy_percent": {"C": 42, "H": 35, "N": 14}}, {"branches": 4, "range_cm-1": [3299, 3327], "kinetic_energy_percent": {"H": 93}}, {"branches": 2, "range_cm-1": [3356, 3359], "kinetic_energy_percent": {"H": 95}}, {"branches": 2, "range_cm-1": [3380, 3404], "kinetic_energy_percent": {"H": 95}}, {"branches": 4, "range_cm-1": [3556, 3565], "kinetic_energy_percent": {"H": 91}}], "zero_point_energy_meV_per_atom": 184.0, "vibrational_free_energy_meV_per_atom": {"50 K": 184, "100 K": 182, "200 K": 175, "298 K": 164, "600 K": 106, "1000 K": -11}, "vibrational_entropy_J_per_K_mol_atoms": {"50 K": 1.5, "100 K": 4.3, "200 K": 9.1, "298 K": 13.2, "600 K": 23.2, "1000 K": 32.8}, "isochoric_heat_capacity_J_per_K_mol_atoms": {"50 K": 2.8, "100 K": 5.4, "200 K": 8.8, "298 K": 11.6, "600 K": 17.0, "1000 K": 20.3}, "isochoric_specific_heat_at_298_K_J_per_g_K": 0.782, "mean_on_site_force_constant_N_per_m": {"Rb": 37, "C": 925, "P": 991, "O": 390, "N": 789, "H": 261}, "rms_displacement_along_one_axis_at_298_K_Å": {"Rb": 0.138, "C": 0.115, "P": 0.107, "O": 0.133, "N": 0.135, "H": 0.178}, "rms_displacement_along_one_axis_at_0_K_Å": {"Rb": 0.053, "C": 0.058, "P": 0.047, "O": 0.068, "N": 0.069, "H": 0.133}, "rms_displacement_by_axis_at_298_K_Å": {"Rb": {"a": 0.13, "b": 0.147, "c": 0.137}, "C": {"a": 0.114, "b": 0.107, "c": 0.124}, "P": {"a": 0.11, "b": 0.098, "c": 0.112}, "O": {"a": 0.132, "b": 0.121, "c": 0.144}, "N": {"a": 0.137, "b": 0.11, "c": 0.156}, "H": {"a": 0.179, "b": 0.152, "c": 0.199}}}, "structure": {"cell": {"a": 10.609, "b": 12.538, "c": 11.061}, "sites": [["Rb", "8a", 0, 0, -0.0008], ["C", "16b", 0.0845, 0.1375, 0.7157], ["P", "8a", 0, 0, 0.3196], ["O", "16b", 0.0129, 0.3608, 0.2801], ["O", "16b", 0.0295, 0.1008, 0.253], ["N", "16b", 0.0984, 0.2978, 0.9512], ["N", "16b", 0.1247, 0.229, 0.6607], ["H", "16b", 0.0312, 0.2929, 0.8866], ["H", "16b", 0.0715, 0.2941, 0.6839], ["H", "16b", 0.1113, 0.4792, 0.2317]], "relaxed_in": "r²SCAN+rVV10", "starting_structure": "a calculated one from the Materials Project"}, "ground_state": {"method": "r²SCAN+rVV10", "program": "dft", "energy_above_hull_meV_per_atom": 21, "magnetic_order": "none"}, "notes_on_the_results": {"notes": ["For the interpolation, each force constant, apart from the dipoles' part, which is summed by Ewald's method, is shared among its pair's periodic images, with weights that fall as the seventh power of their distance, and the shares are then adjusted to meet Born and Huang's conditions of rotational invariance and zero stress. That leaves the modes at the superlattice's own wavevectors as they were calculated.", "The zone's boundary is listed only where a wave doubles the cell. The softest mode there has 35% of its kinetic energy on Rb, 26% on O, 18% on N and 15% on P.", "The dispersion's lines are in the reciprocal axes of the conventional cell, and run from Γ up to the wave that doubles the primitive cell. A point with * is interpolated, which is least sure for the lowest branches, and can make a real mode imaginary, or an imaginary one real. At ζ = 0 the longitudinal modes have their shift for that direction. Only the lowest and the highest modes are listed, and … stands for the rest."]}, "run_times": {"this_property": ["r²SCAN+rVV10 single point (36 atoms, 32 k-points): 26 s on 4 vCPUs (AMD EPYC).", "r²SCAN+rVV10 single point, 247 runs: from 8 s (36 atoms, 32 k-points) to 44 s (72 atoms, 16 k-points) on 16 vCPUs, summing to 78 min.", "r²SCAN DFPT permittivity and Born charges with their ground state (36 atoms, 3×3×3 k-mesh, further k-points of its own for the field's response): 16 s on 16 vCPUs (AMD EPYC).", "phonopy, phonon spectrum and thermal properties from given force constants (36 atoms): 14 s on 4 vCPUs (AMD EPYC).", "phonopy, phonon spectrum and thermal properties from given force constants (36 atoms): 2.4 min on 1 vCPU (Intel Xeon).", "phonopy, phonon density of states from given force constants (36 atoms): 47 s on 1 vCPU (Intel Xeon).", "phonopy, phonon dispersion from given force constants (36 atoms): 2 s on 1 vCPU (Intel Xeon).", "Together these used 21 vCPU-hours."]}}